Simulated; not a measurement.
{"formula": "La3CO2", "space_group": "Fddd", "property": "band gap", "method": {"name": "HSE06, without phonons or spin–orbit coupling", "program": "dft", "known_error": "In our tests HSE06 closed several narrow gaps, of up to 0.3 eV, and an optical one of 0.75 eV. A zero can also be false where the real crystal has a lower symmetry."}, "notes": ["The calculation keeps the crystal's symmetry, so it could miss a gap that needs orbitals or charges to order, or atoms to pair."], "values": {"band_gap_eV": 0.0}, "structure": {"origin_choice": 2, "cell": {"a": 7.443, "b": 10.568, "c": 22.495}, "sites": [["La", "16e", 0.3722, 0.125, 0.125], ["La", "32h", 0.1239, 0.3745, 0.2087], ["C", "16g", 0.125, 0.125, 0.0424], ["O", "16g", 0.125, 0.125, 0.3722], ["O", "16g", 0.125, 0.125, 0.5376]], "relaxed_in": "r²SCAN", "starting_structure": "a guess, made by putting other elements into another crystal's structure, and relaxing or resizing it with learned potentials"}, "ground_state": {"method": "r²SCAN", "program": "dft", "energy_above_hull_meV_per_atom": 0, "band_gap_eV": 0.0, "magnetic_order": "none"}, "run_times": {"this_property": ["HSE06 single point with band energies (24 atoms, 48 k-points, bands at 6 k-points): 75 s on 32 vCPUs (Intel Xeon)."]}}